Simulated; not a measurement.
{"formula": "DySb", "space_group": "Pm-3m", "property": "orbital make-up of the electronic states", "method": {"name": "r²SCAN+rVV10, with Löwdin's projections of the states", "program": "our DFT code", "known_error": "In our tests on 61 crystals, our DFT code and VASP agreed within 0.05 eV on a centre and 1 point on a share nine times in ten, but another choice of orbitals often changes a share by 10 to 60% of itself, and typically moves a centre by 0.1 eV, or by 0.3 for an early metal's d and 0.7 for a metal's p."}, "notes": ["Our DFT code projects the states on free atoms' orbitals, made orthogonal by Löwdin's method, and our own script averages over energy, so counts and shares are approximate.", "A shell's centre is the mean energy of the middle 80% of its filled states, over all its element's atoms, and its marks are the means around their 10% and 90% points. Its count includes its share of the bonds, so a formally empty shell has one too.", "Energies are from the Fermi level, and states are counted down to −17 eV. A shell may have gaps between its marks, so its centre is a mean and needn't be a level. Weight in a distant band can pull a mark far out, and the centre too.", "Densities of states are of both spins, and are converged to about 5%, except beside narrow peaks and in dips. Those at the Fermi level are averaged over about 0.1 eV, so beside a steep edge they take in its tail.", "The rest of the states lies in shells that aren't named, such as most elements' outer s, or in no orbital, as between the atoms. Most metals' empty p shells aren't projected on, so their neighbours' counts and shares take in part of that weight.", "The d shell of Dy is wide enough to take in part of the neighbours' states, so its weight in the filled states and at the Fermi level can be too high.", "These states are calculated without spin–orbit coupling, which would split Sb 5p.", "The remaining notes are on the crystal's structure and ground state.", "Dy is calculated as trivalent, with its 4f electrons held in the core, so their moment and levels are left out. Its PAW file is pslibrary's, regenerated with an added f projector that was set by agreement with VASP.", "The ground state's values with spin–orbit coupling are our DFT code's without it, plus the changes that VASP finds in r²SCAN, since our DFT code can't add it with our PAW files that hold 4f electrons in the core."], "values": {"filled_shells": {"Dy 5d": {"electrons_per_atom": 2.1, "centre_eV": null, "lower_mark_eV": null, "upper_mark_eV": -0.4}, "Sb 5s": {"electrons_per_atom": 1.6, "centre_eV": -9.43, "lower_mark_eV": -10.4, "upper_mark_eV": -5.7}, "Sb 5p": {"electrons_per_atom": 3.7, "centre_eV": -2.66, "lower_mark_eV": -4.5, "upper_mark_eV": -0.6}}, "states_at_the_fermi_level_per_eV_per_atom": 0.48, "mean_states_per_eV_per_atom_in_ranges_from_the_fermi_level": {"−1.5 to 0 eV": 0.65, "−0.3 to 0 eV": null, "0 to 0.3 eV": 0.72, "0 to 1.5 eV": 0.67}, "shares_at_the_fermi_level_percent": {"Dy 5d": 59, "Sb 5p": 32, "Sb 5s": 1, "the rest": 8}, "states_at_the_fermi_level_per_eV_per_atom_of_its_element": {"Dy 5d": 0.57, "Sb 5s": 0.011, "Sb 5p": 0.31}}, "structure": {"cell": {"a": 3.766}, "sites": [["Dy", "1a", 0, 0, 0], ["Sb", "1b", 0.5, 0.5, 0.5]], "relaxed_in": "r²SCAN+rVV10", "starting_structure": "a calculated one from the Open Quantum Materials Database"}, "ground_state": {"method": "r²SCAN+rVV10", "program": "our DFT code", "energy_above_hull_meV_per_atom": 428, "magnetic_order_without_4f_moments": "none"}, "notes_on_the_results": {"notes": ["Part of Dy 5d lies far down, among the s bands, which pull its lower mark down to −8.2 eV, and can pull its centre too, which comes out at −2.71 eV, so neither is given as a value.", "No value is given for the mean density of states from −0.3 to 0 eV, since the k-mesh may be too coarse for it.", "Within 1.5 eV of the Fermi level the density of states, per eV and atom and averaged over about 0.1 eV, is highest (1.38) at +0.40 eV. It stays above half of that from +0.18 to +0.72 eV.", "The remaining notes are on the crystal's structure and ground state.", "The crystal lies 428 meV per atom above another structure of this formula, a measured one (COD 9008625) in space group Fm-3m.", "In r²SCAN+rVV10 the crystal came out without moments, but a metal with much Dy can have a lower state with weak 5d moments, as the element has. Its formation energy, and any height above the hull, would then be slightly too high."]}, "run_times": {"this_property": ["Our DFT code, r²SCAN+rVV10 single point with density of states (2 atoms, 10×10×10 k-mesh, 17×17×17 k-mesh for the density of states): 12 s on 4 vCPUs (Intel Xeon)."]}}